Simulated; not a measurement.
{"formula": "CaLaPuN3", "space_group": "P2_1/m", "property": "relaxed structure and formation energy", "method": {"name": "r²SCAN", "program": "dft", "known_error": "On compounds of Pa to Cm in our tests, with or without rVV10, it missed over 50 measured formation enthalpies by 0.07 to 0.08 eV per atom and 147 volumes by 2.2% on average."}, "notes": ["A learned potential took the relaxation's first steps, and DFT finished it. No distortion of lower symmetry was looked for, except any that an order of spins or orbitals brings, so the crystal may be unstable against one.", "The values with spin–orbit coupling rest on a further run, with no atom moved and the spins started along c. All the others leave it out. With Pa to Cm we haven't tested the coupling's effect on the formation energy against measurement, and it can differ much between functionals and between programs.", "The hull is built from a list of measured and predicted phases of these elements, in the same method. Most of those were relaxed by a learned potential and then loosely by DFT, which in a few left the potential's cell as it was.", "In our tests the cohesive energies of Th to Cm missed by up to 1 eV per atom.", "The density takes Pu's mass number as 244.", "A label such as N1 counts that element's sites, in the structure's order.", "Our list of phases has no other structure of this formula, so none was compared.", "A partly filled 5f shell has several states in r²SCAN, and a calculation can end in one that is up to 0.1 eV per atom above the lowest, with another gap and another ranking of the magnetic orders.", "The moments on plutonium are the spins alone, without the orbital moment, which opposes the spin and is usually as large or larger. The real moments on plutonium, and their order, may be quite different, or they may vanish.", "Plutonium has no stable isotope, so this crystal is radioactive.", "Its two gaps alone don't show whether spin–orbit coupling has inverted the bands.", "With spin–orbit coupling a gap in r²SCAN is usually too narrow, unless the bands are inverted, so it needn't be nearer the real one than the gap without.", "r²SCAN can choose the wrong magnetic order, or give one to a crystal that really has none."], "caution": "Some of these results are doubtful; see the notes after them.", "values": {"formation_energy_eV_per_atom": -1.45, "energy_above_hull_meV_per_atom": 26, "cohesive_energy_eV_per_atom": 5.39, "band_gap_eV": 0.45, "gap_is_direct": true, "least_direct_gap_eV": 0.45, "density_g_per_cm3": 7.87, "volume_Å3_per_atom": 16.34, "magnetic_order": "ferromagnetic", "kind_of_order_is_decided_in_this_method": false, "net_moment_μB_per_formula_unit": 4.0, "formation_energy_with_spin_orbit_eV_per_atom": -1.477, "band_gap_with_spin_orbit_eV": 0.25, "dimensions_of_bonding": 3, "is_polar": false, "nearest_neighbours_Å": {"Pu–N": 2.34, "La–N": 2.47, "Ca–N": 2.55}, "neighbours": {"Ca": "6 N at 2.55 to 2.73 Å [CaN₆ octahedron, angles 82 to 94°]", "La": "6 N at 2.47 to 2.76 Å, 5 Ca (1 at 3.50, 2 at 3.54 and 2 at 3.62 Å), 4 La (2 at 3.58 and 2 at 3.60 Å) and 3 Pu (1 at 3.63 and 2 at 3.64 Å) [LaN₆ octahedron, uneven bonds, angles 81 to 96°]", "Pu": "6 N at 2.34 to 2.41 Å, 6 Pu (2 at 3.55, 2 at 3.60 and 2 at 3.61 Å), 3 Ca (2 at 3.59 and 1 at 3.63 Å) and 3 La (1 at 3.63 and 2 at 3.64 Å) [PuN₆ octahedron, angles 82 to 98°]", "N1": "3 Pu (1 at 2.34 and 2 at 2.40 Å), 1 La at 2.69 Å and 2 Ca at 2.73 Å", "N2": "3 Pu (2 at 2.38 and 1 at 2.41 Å), 1 Ca at 2.72 Å and 2 La at 2.76 Å", "N3": "3 La (2 at 2.47 and 1 at 2.51 Å) and 3 Ca (2 at 2.55 and 1 at 2.57 Å)"}, "shortest_distances_of_other_pairs_Å": {"Ca–Ca": 3.55}, "lowest_mixture_of_other_formulas": [{"formula": "CaPuN2", "space_group": "R-3m", "share_of_atoms": 0.667, "formation_energy_eV_per_atom": -1.448, "structure_is_from": "Alexandria"}, {"formula": "LaN", "space_group": "I4mm", "share_of_atoms": 0.333, "formation_energy_eV_per_atom": -1.531, "structure_is_from": "our own calculations"}], "energy_above_that_mixture_meV_per_atom": 26}, "structure": {"cell": {"a": 6.182, "b": 3.601, "c": 8.811, "beta": 90.06}, "sites": [["Ca", "2e", 0.0846, 0.25, 0.3366], ["La", "2e", 0.408, 0.25, 0.6632], ["Pu", "2e", 0.7527, 0.25, 0.9967], ["N", "2e", 0.0814, 0.25, 0.8652], ["N", "2e", 0.4157, 0.25, 0.1341], ["N", "2e", 0.7398, 0.25, 0.4987]], "relaxed_in": "r²SCAN", "before_relaxation": {"source": "a calculated one from the Alexandria database", "space_group": "P2_1/m", "cell": {"a": 6.157, "b": 3.586, "c": 8.837, "beta": 90.02}, "sites": [["Ca", "2e", 0.0849, 0.25, 0.3362], ["La", "2e", 0.4088, 0.25, 0.664], ["Pu", "2e", 0.7528, 0.25, 0.9973], ["N", "2e", 0.0801, 0.25, 0.8672], ["N", "2e", 0.4143, 0.25, 0.131], ["N", "2e", 0.7383, 0.25, 0.4986]]}}, "notes_on_the_results": {"notes": ["Through its 6 N, Ca shares edges with 4 Ca, 5 La and 3 Pu, and corners with 3 La and 3 Pu. Through its 6 N, La shares edges with 5 Ca, 4 La and 3 Pu, and corners with 3 Ca and 3 Pu. Through its 6 N, Pu shares edges with 3 Ca, 3 La and 6 Pu, and corners with 3 Ca and 3 La.", "The formation energy is relative to fcc Ca, double hcp La, distorted δ-Pu (not its usual form, antiferromagnetic in r²SCAN, unlike the real metal) and N₂ molecules.", "The LaN in the mixture lies 12 meV per atom below a measured form, which is in space group Fm-3m (COD 1537959).", "The magnetic order is undecided, since the lowest states are too close to rank with confidence.", "The gap depends on the order: in r²SCAN and on the same k-points, another state, with opposed spins and no net moment, has a gap that is 0.20 eV wider.", "The band gap is direct, at a point near k = (0.5, 0.46, 0). Both edges of the gap belong to the majority spin. r²SCAN puts the filled 5f levels of plutonium too high and the empty ones too low, so the real gap may be much wider than r²SCAN's. Here k is in the reciprocal axes of the conventional cell.", "A run with spin–orbit coupling can settle in several states, so it was started both afresh and from the saved density of a run without the coupling. The start from the density gives the values with the coupling, since it ended 141 meV per Pu atom below the fresh start, which had no gap, or one under 0.05 eV. These starts can't rule out a still lower state. Each run that read the density was on the DFT code, and its time includes a repeat of the run that saved it."]}, "run_times": {"relaxation_and_ground_state": ["The learned potential PET-OMat, first guess at the structure, which DFT may not use (12 atoms): 7 s on 4 vCPUs (Intel Xeon).", "r²SCAN single point, 6 runs (12 atoms, spin-polarised): from 40 s to 87 s (both of those: 96 k-points, light settings) on 4 vCPUs (Intel Xeon), summing to 5.0 min.", "r²SCAN single point, 14 runs (spin-polarised): from 13 s (24 atoms, 50 k-points, light settings) to 2.0 min (24 atoms, 48 k-points, light settings) on 16 vCPUs (Intel Xeon), summing to 8.9 min.", "r²SCAN relaxation (12 atoms, 96 k-points, spin-polarised, 9 steps): 91 s on 16 vCPUs (Intel Xeon).", "r²SCAN single point with band energies, 3 runs (12 atoms, 216 k-points, spin-polarised): from 32 s (bands at 39 k-points) to 37 s (bands at 205 k-points) on 16 vCPUs, summing to 1.7 min.", "r²SCAN single point with band energies (12 atoms, 60 k-points, bands at 20 k-points, spin-polarised): 44 s on 4 vCPUs (Intel Xeon).", "r²SCAN+SOC single point with band energies (12 atoms, 60 k-points, bands at 20 k-points): 2.9 min on 16 vCPUs (Intel Xeon).", "r²SCAN+SOC single point with band energies, 2 runs (12 atoms, 60 k-points): 4.5 min (bands at 20 k-points) and 14 min (with a search for the band edges over many further k-points) on 4 vCPUs (Intel Xeon).", "Together these used 5.7 vCPU-hours."]}}